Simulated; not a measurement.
{"formula": "C4H16Ga2MnN4S4", "space_group": "C2/c", "property": "Bader charges", "method": {"name": "r²SCAN+rVV10, with Bader's analysis of the density", "program": "our DFT code", "known_error": "In our tests on over 100 crystals, our DFT code's and VASP's mean charges of an element differed by 0.01 e in the median, and by about 0.3 e at most, in perchlorates, where our DFT code's match a calculation with all the electrons."}, "notes": ["Sites are numbered by element in the order of the structure's list, and are given only where an element's atoms differ by 0.05 e or more.", "A Bader charge is not an oxidation state: in a salt it's usually smaller, and in an alloy it also counts how the atoms share the space.", "Our own script averages the atoms' charges, and gives any maximum of the density on a bond between two like atoms of a non-metal or metalloid to those atoms.", "The remaining notes are on the crystal's structure and ground state.", "Without a U, the gap in r²SCAN+rVV10 of a compound with moments on an open d shell can be several times too narrow.", "r²SCAN+rVV10 can choose the wrong magnetic order, or give one to a crystal that really has none."], "values": {"mean_charges_e": {"N": -1.17, "H": 0.22, "Mn": 1.41, "Ga": 1.3, "C": 0.33, "S": -1.03}, "charges_of_unlike_sites_e": {"H1": 0.03, "H2": 0.04, "H3": 0.41, "H4": 0.39, "H5": 0.02, "H6": 0.41, "H7": 0.4, "H8": 0.02}, "mean_basin_volumes_Å3": {"N": 13.1, "H": 5.0, "Mn": 11.3, "Ga": 12.6, "C": 7.5, "S": 31.7}}, "structure": {"cell": {"a": 14.057, "b": 7.795, "c": 12.067, "beta": 100.11}, "sites": [["N", "8f", 0.1406, 0.0401, 0.9545], ["N", "8f", 0.2408, 0.1438, 0.1708], ["H", "8f", 0.0595, 0.0741, 0.0823], ["H", "8f", 0.0755, 0.145, 0.5491], ["H", "8f", 0.0825, 0.079, 0.8972], ["H", "8f", 0.1702, 0.06, 0.4184], ["H", "8f", 0.1728, 0.0762, 0.7292], ["H", "8f", 0.1937, 0.3607, 0.7772], ["H", "8f", 0.1965, 0.2194, 0.2084], ["H", "8f", 0.2512, 0.1159, 0.6313], ["Mn", "4c", 0.25, 0.25, 0], ["Ga", "8f", 0.0007, 0.4873, 0.3738], ["C", "8f", 0.1105, 0.0193, 0.5592], ["C", "8f", 0.1969, 0.0279, 0.6537], ["S", "4e", 0, 0.266, 0.25], ["S", "4e", 0, 0.7083, 0.25], ["S", "8f", 0.1241, 0.4972, 0.0259]], "relaxed_in": "r²SCAN+rVV10", "starting_structure": "a measured one from the Crystallography Open Database"}, "ground_state": {"method": "r²SCAN+rVV10", "program": "our DFT code", "energy_above_hull_meV_per_atom": 69, "magnetic_order": "antiferromagnetic"}, "notes_on_the_results": {"notes": ["The remaining notes are on the crystal's structure and ground state.", "The spins lie 7.2 Å or more apart and hardly couple, so they would be paramagnetic at all but the lowest temperatures."]}, "run_times": {"this_property": ["Our DFT code, r²SCAN+rVV10 single point with Bader charges (124 atoms, 32 k-points, spin-polarised): 4.8 min on 16 vCPUs (AMD EPYC)."]}}